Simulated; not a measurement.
{"formula": "MnIrO4", "space_group": "Cmmm", "property": "optical response and colour of a metal", "method": {"name": "r²SCAN+U (U = 1.7 eV on Mn)", "program": "dft", "known_error": "In our tests on 21 metals, its reflectance near 633 nm missed the measured one by 4 percentage points in the median, but by 19 to 28 in copper, TiN and AuAl₂, and in an earlier test by 38 in VN."}, "notes": ["The spectrum is that of independent particles, without local fields or spin–orbit coupling. The free electrons' damping isn't calculated, but taken as 0.1 eV. The transitions between bands are smeared by 0.1 eV, and their lifetimes, which would smooth peaks and dips, are left out.", "A reflectance is a flat surface's at normal incidence, and the colour is that of its mirror reflection in daylight. They and ε are means over polarisations. The film is free-standing and has that mean ε, and the sunlight is AM1.5G. The sphere is far smaller than the wavelength, and a value for a range is a mean over photon energy.", "These are the figures of the magnetic order that is given, and can change much with that order. The plasma energy and colour can be far off if the moments are false.", "The lowest plasmon is taken as the first energy at which ε₁ rises through zero with an ε₂ under 2, or under 5 if that zero is sharp. The strongest peak of energy loss can lie far higher.", "The remaining notes are on the crystal's structure and ground state.", "The magnetic orders were compared without spin–orbit coupling, which is strong on Ir, and can change which is lowest.", "r²SCAN+U can choose the wrong magnetic order, or give one to a crystal that really has none."], "caution": "The crystal's structure or ground state is in some doubt; see the notes after the results.", "structure": {"cell": {"a": 6.291, "b": 6.27, "c": 3.113}, "sites": [["Mn", "2a", 0, 0, 0], ["Ir", "2c", 0.5, 0, 0.5], ["O", "4h", 0.1954, 0, 0.5], ["O", "4i", 0, 0.3034, 0]], "relaxed_in": "r²SCAN+U (U = 1.7 eV on Mn)", "starting_structure": "a calculated one from the Open Quantum Materials Database"}, "values": {"unscreened_plasma_energy_of_free_electrons_eV": 1.95, "least_unscreened_plasma_energy_over_polarisations_eV": 1.15, "polarisation_of_plasmon_and_onset": "along a", "lowest_plasmon_eV": 7.86, "interband_onset_eV": null, "reflectance_percent": {"450 nm": 39, "550 nm": 38, "633 nm": 33, "650 nm": 33}, "permittivity_at_633_nm": {"ε1": 9.2, "ε2": 7.9}, "interband_ε2": {"0.5 eV": 15, "0.75 eV": 9.1, "1 eV": 8.3, "1.25 eV": 8.1, "1.5 eV": 6.1, "2 eV": 8.1, "3 eV": 6.0, "5 eV": 5.3}, "colour_CIELAB": {"L*": 67, "a*": -2, "b*": -2, "C*": 3}, "sunlight_absorbed_by_an_opaque_piece_percent": 65, "daylight_through_a_10_nm_film_percent": 39, "width_of_hyperbolic_range_eV": 0.0, "absorption_of_a_small_sphere_in_water_um2_per_um3": {"400 to 700 nm": 15, "700 to 1350 nm": 5.9}, "mean_interband_ε2_from_800_to_2500_nm": 8.9}, "ground_state": {"method": "r²SCAN+U", "program": "dft", "energy_above_hull_meV_per_atom": 11, "magnetic_order": "ferrimagnetic"}, "notes_on_the_results": {"notes": ["The free electrons' plasma energy is 1.95 eV (2.5 along a, 1.2 along b and 2.0 along c). The plasmon is given for light polarised along a, where the crystal conducts best. That polarisation's ε₁ first rises through zero at 0.53 eV, but with an ε₂ of 22 that is too damped to count as a plasmon. The lowest zero that is sharp, or has little loss, is the plasmon at 7.86 eV. By axis, the lowest plasmons are: 7.86 eV (a zero at 0.53 eV is too damped) along a, none under 8 eV (a zero at 0.31 eV is too damped) along b and none under 8 eV (a zero at 0.77 eV is too damped) along c.", "Up to 8 eV, the mean ε₂ of the transitions between bands has local peaks of 15 at 0.5 eV, 11 at 2.6 eV, 6.2 at 5.5 eV and 6.5 at 7.6 eV. For light polarised along a, the ε₂ of the transitions between bands is already over 1 at 0.3 eV, the lowest energy that is looked at, so no onset is given. A clear window, in which it stays under 1 just above the plasmon, is looked for only where the plasmon lies under 5 eV.", "At 633 nm, by axis, ε is 9.1 + 7.7i along a, 12 + 10i along b and 6.9 + 5.8i along c. Depending on the polarisation, it reflects 33% along a, 38% along b and 28% along c, a contrast of 10 points.", "Between 0.5 and 5 eV, a small sphere of it in water absorbs with its most prominent peak at 3.76 eV, where its cross-section for each volume is 33 μm² per μm³ and ε is 1.5 + 5.3i for the polarisation that absorbs most. The sphere's plasmon needs ε₁ near −3.5 and a small ε₂.", "From 2.71 eV to 3.26 eV, ε₁ is negative for one polarisation and positive for another, and that is the widest of several such stretches. But to count as hyperbolic it has to be larger in size than ε₂ in both, and no such range is 0.05 eV wide. Within that stretch it comes nearest at 2.96 eV, where ε is −4.6 + 8.2i along a, 3.2 + 4.9i along b and 3.4 + 6.4i along c.", "The remaining notes are on the crystal's structure and ground state.", "The crystal comes out as a metal with its U, which suits insulators: a U favours moments, and an order of charges or orbitals that would open a gap can be missed."]}, "run_times": {"this_property": ["r²SCAN+U single point with independent-particle optics (6 atoms, 1,440 k-points, 360-point k-mesh for the optics, 62 bands, k·p interpolation between the k-points, spin-polarised): 2.4 min on 4 vCPUs (Intel Xeon)."]}}